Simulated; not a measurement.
{"formula": "IrZn2", "space_group": "Cmcm", "property": "Mössbauer parameters", "of": {"nucleus": "193Ir"}, "method": {"name": "r²SCAN", "program": "dft", "known_error": "These runs use's own PAW data, which differ from the ground state's."}, "notes": ["Spin–orbit coupling is left out, which can move the gradients at and beside Ir. In our tests it moved some heavy elements' by next to nothing, and Bi's in Bi₂Se₃ by over half."], "values": {"sites": {"Ir": {"isomer_shift_mm_per_s": -0.8, "quadrupole_splitting_mm_per_s": -2.48, "Vzz_1e21_V_per_m2": -16.1, "asymmetry": 0.14, "Vzz_axis": "along a"}}}, "structure": {"cell": {"a": 2.986, "b": 13.16, "c": 4.163}, "sites": [["Ir", "4c", 0, 0.1049, 0.25], ["Zn", "4c", 0, 0.4375, 0.25], ["Zn", "4c", 0, 0.7687, 0.25]], "relaxed_in": "r²SCAN", "starting_structure": "a calculated one from the Alexandria database"}, "ground_state": {"method": "r²SCAN", "program": "dft", "energy_above_hull_meV_per_atom": 6, "magnetic_order": "none"}, "notes_on_the_results": {"notes": ["The parameters are for atoms at rest. Velocities are for the γ ray of 73 keV. The splitting has the sign of eQVzz, for the ground level's tabulated quadrupole moment Q of +751 mb (Stone, IAEA, INDC(NDS)-0833, 2021).", "By Löwdin's projections in the DFT code, Ir's d orbitals hold 8.59 electrons, and dxy + dx²−y² − (dxz + dyz)/2 − dz² is +0.10, with z along the axis of Vzz. These counts move charge from anions to cations, so they compare only between sites with like neighbours, and to about 0.03 electron. A positive imbalance makes Vzz more positive, but uneven p orbitals, which aren't counted, often outweigh it.", "The isomer shift is against Ir metal, from the density at the nucleus by a straight line that is fitted to the measured shifts of 7 sites. So few sites make the known error itself unsure, and five of them are complex ions, which we calculated in salts of our own choice."]}, "run_times": {"this_property": ["r²SCAN single point with electric field gradients (6 atoms, 4,860 k-points): 1.9 min on 4 vCPUs (Intel Xeon).", "r²SCAN single point with electric field gradients on a coarser k-mesh as a check (6 atoms, 2,250 k-points): 42 s on 4 vCPUs (Intel Xeon).", "r²SCAN single point (6 atoms, 1,120 k-points): 24 s on 4 vCPUs (AMD EPYC).", "Together these used 12 vCPU-minutes."]}}